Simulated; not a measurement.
{"formula": "V2Co2Pd", "space_group": "P4/mbm", "property": "relaxed structure and formation energy", "method": {"name": "r²SCAN", "program": "dft", "known_error": "On magnetic metals in our tests, it missed measured formation enthalpies by 0.08 eV per atom and volumes by 2% on average. Its competing phases and elements may have used any of our builds. Put on one zero, their energies agreed within 0.13 meV per atom in nine of ten, but about one magnetic run in fifty ended in another state."}, "notes": ["A learned potential took the relaxation's first steps, and DFT finished it. No distortion of lower symmetry was looked for, except any that an order of spins or orbitals brings, so the crystal may be unstable against one.", "The hull is built from a list of measured and predicted phases of these elements, in the same method. Most of those were relaxed by a learned potential and then loosely by DFT, which in a few left the potential's cell as it was.", "In our tests the cohesive energies of 22 transition metals missed by 0.4 eV per atom on average, and a compound carries its elements' errors in proportion.", "The states at the Fermi level are averaged over about 0.1 eV.", "Our list of phases has no other structure of this formula, so none was compared.", "r²SCAN puts the magnetic metals Cr, Fe and Co too low in energy beside many of their compounds, so one that has been made can seem unstable, most of all where that element is among its competing phases. In our tests, the formation energies of CoSb, Co₂P, Zr₂Co, HfCo₂, FeGe, FeSi and Cr₃Si lay about 0.1 to 0.2 eV per atom above measured ones, but those of Pt's alloys with Cr or Fe (CrPt₃, FePt, FePt₃ and Fe₃Pt) lay about as far below.", "r²SCAN can give a metal moments that are too large, or that the real one lacks, and can choose the wrong order."], "structure": {"cell": {"a": 6.694, "c": 2.738}, "sites": [["V", "4g", 0.1675, 0.6675, 0], ["Co", "4h", 0.3686, 0.8686, 0.5], ["Pd", "2b", 0, 0, 0.5]], "relaxed_in": "r²SCAN", "before_relaxation": {"source": "a calculated one from the Alexandria database", "space_group": "P4/mbm", "cell": {"a": 6.746, "c": 2.755}, "sites": [["V", "4g", 0.1677, 0.6677, 0], ["Co", "4h", 0.369, 0.869, 0.5], ["Pd", "2b", 0, 0, 0.5]]}}, "values": {"formation_energy_eV_per_atom": -0.096, "energy_above_hull_meV_per_atom": 91, "cohesive_energy_eV_per_atom": 4.68, "band_gap_eV": 0.0, "states_at_fermi_level_per_eV_per_atom": 0.67, "unenhanced_sommerfeld_coefficient_mJ_per_K2_per_mol_of_atoms": 1.57, "density_g_per_cm3": 8.83, "volume_Å3_per_atom": 12.27, "magnetic_order": "antiferromagnetic", "kind_of_order_is_decided_in_this_method": true, "net_moment_μB_per_formula_unit": 0.0, "dimensions_of_bonding": 3, "is_polar": false, "nearest_neighbours_Å": {"V–Co": 2.34, "Co–Pd": 2.62}, "neighbours": {"V": "6 Co (2 at 2.34 and 4 at 2.44 Å), 2 V at 2.74 Å and 4 Pd at 2.84 Å", "Co": "6 V (2 at 2.34 and 4 at 2.44 Å), 3 Co (1 at 2.49 and 2 at 2.74 Å) and 2 Pd at 2.62 Å", "Pd": "4 Co at 2.62 Å, 2 Pd at 2.74 Å and 8 V at 2.84 Å"}, "lowest_mixture_of_other_formulas": [{"formula": "VCo", "space_group": "Pm-3m", "share_of_atoms": 0.6, "formation_energy_eV_per_atom": -0.155, "structure_is_from": "the Materials Project"}, {"formula": "VPd2", "space_group": "Immm", "share_of_atoms": 0.3, "formation_energy_eV_per_atom": -0.314, "structure_is_from": "the Materials Project"}, {"formula": "Co", "share_of_atoms": 0.1}], "energy_above_that_mixture_meV_per_atom": 91}, "notes_on_the_results": {"notes": ["The formation energy is relative to bcc V, ferromagnetic fcc Co (lower in r²SCAN than its usual form) and fcc Pd (ferromagnetic in r²SCAN, unlike the real metal; the moments lower that metal by about 10 meV per Pd atom)."]}, "run_times": {"relaxation_and_ground_state": ["The learned potential PET-OMat, first guess at the structure, which DFT may not use (10 atoms): 10 s on 4 vCPUs (AMD EPYC).", "r²SCAN single point (10 atoms, 80 k-points, spin-polarised): 38 s on 4 vCPUs (AMD EPYC).", "r²SCAN single point, 8 runs (20 atoms, spin-polarised, light settings): from 68 s (200 k-points) to 2.8 min (180 k-points) on 16 vCPUs (AMD EPYC), summing to 14 min.", "r²SCAN relaxation, 2 runs (10 atoms, 288 k-points, spin-polarised, 4 steps): 12 to 19 s each on 16 vCPUs (AMD EPYC).", "r²SCAN single point, 26 runs (10 atoms): from 11 s (350 k-points, light settings) to 59 s (350 k-points, spin-polarised, light settings) on 4 vCPUs (AMD EPYC), summing to 17 min.", "r²SCAN single point, 17 runs (spin-polarised): from 15 s to 80 s (both of those: 20 atoms, 180 k-points, light settings) on 16 vCPUs (AMD EPYC), summing to 8.1 min.", "r²SCAN single point with band energies (10 atoms, 704 k-points, bands at 294 k-points, spin-polarised): 31 s on 16 vCPUs (AMD EPYC).", "Together these used 7.3 vCPU-hours."]}}